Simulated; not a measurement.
{"formula": "Sr2MgSi2O7", "space_group": "P-42_1m", "property": "the gap and the moments in HISS, a hybrid with two range separations", "method": {"name": "a middle-range hybrid, starting from the crystal as relaxed in r²SCAN", "program": "dft", "run_in": "HISS", "in_general": "HISS has exact exchange only at middle range (Lucero et al., 2012). Spin–orbit coupling and zero-point motion are left out. Allowing for those, in our tests it usually beat HSE06 in main-group semiconductors above 1.5 eV (tetrahedral ones mostly within 0.3), copper and silver halides, and wide-gap ionic crystals, though there it stays too narrow. Narrower gaps were too wide, and transition-metal oxides' by up to 3 eV. The DFT code gives the levels and the moments, and our own scripts find the band edges among them.", "caveats": ["The authors of HISS fitted its three parameters partly to the band gaps of a small set of solids, and this crystal may have been among them."]}, "notes": ["The DFT code calculated the crystal as relaxed in r²SCAN, with no atom moved, in HISS, which has exact exchange only at middle range, on PBE: at most 36%, where two electrons are 0.8 Å apart, and none where they meet or are far apart."], "structure": {"cell": {"a": 8.013, "c": 5.163}, "sites": [["Sr", "4e", 0.1653, 0.6653, 0.492], ["Mg", "2a", 0, 0, 0], ["Si", "4e", 0.3613, 0.8613, 0.0561], ["O", "2c", 0, 0.5, 0.8369], ["O", "4e", 0.3601, 0.8601, 0.7454], ["O", "8f", 0.0794, 0.1899, 0.8019]], "relaxed_in": "r²SCAN", "starting_structure": "a measured one from the Crystallography Open Database"}, "values": {"band_gap_by_HISS_in_eV": 7.25, "excess_of_the_least_direct_gap_over_the_band_gap_by_HISS_in_eV": 0.31}, "notes_on_the_results": {"notes": ["Band gap (HISS): 7.25 eV, indirect, from Z to Γ. The least direct gap is 7.56 eV, at Γ. r²SCAN's own gap is 5.26 eV, and its least direct gap is 5.54 eV."]}, "run_times": {"this_calculation": ["HISS single point (24 atoms, 16 k-points): 33 s on 16 vCPUs (Intel Xeon)."]}}